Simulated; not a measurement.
{"formula": "CdSn2O2Br2", "space_group": "C2/m", "property": "refractive index and optical absorption", "method": {"name": "r²SCAN+rVV10 by independent particles, moved to HSE06's gap, without excitons, local fields, phonons or spin–orbit coupling", "program": "dft", "known_error": "In our tests on 54 crystals with direct gaps over 1.2 eV, it missed the refractive index measured below the gap by 3% on average, while Abbe numbers were about a quarter too high, and absorption near the edge was often only half the measured."}, "notes": ["Local fields would lower the index and the absorption most for light polarised perpendicular to its layers. In our tests on four layered semiconductors, that index less the one within the layers was 0.2 to 0.6 too high, so a large birefringence may be half the real one, and a small one many times too small or of the wrong sign.", "The onsets share the error of HSE06's gap. In our tests on 31 oxides and halides of Zn, Cd, Ga, In, Ge, Sn or Sb, HSE06's gap was nearly always narrower than the measured one, by 0.55 eV on average.", "Coordinates of k are in the reciprocal axes of the conventional cell.", "The remaining notes are on the crystal's structure and ground state.", "The gap of an oxide of Zn, Cd, In or tetravalent Sn in r²SCAN+rVV10 is often half the real one."], "structure": {"cell": {"a": 12.568, "b": 3.725, "c": 8.279, "beta": 125.89}, "sites": [["Cd", "2a", 0, 0, 0], ["Sn", "4i", 0.1822, 0, 0.784], ["O", "4i", 0.2011, 0, 0.0604], ["Br", "4i", 0.4179, 0, 0.7029]], "relaxed_in": "r²SCAN+rVV10", "starting_structure": "a calculated one, made by putting other elements into a structure from the Materials Project or the Crystallography Open Database and relaxing it with the learned potential PET-OMat"}, "values": {"refractive_index_at_long_wavelengths": 2.25, "electronic_permittivity": 5.04, "refractive_index_at_589_nm": 2.37, "refractive_index_at_589_nm_by_polarisation": {"perpendicular to the ab plane": 2.26, "along b": 2.36, "along a": 2.48}, "birefringence_at_long_wavelengths": 0.152, "birefringence_at_589_nm": 0.215, "abbe_number": 12, "onset_of_direct_absorption_at_1_per_μm_eV": 2.89, "onset_above_band_gap_eV": 0.11, "onset_of_direct_absorption_at_10_per_μm_eV": 3.73, "direct_absorption_at_589_nm_per_μm": 0, "efficiency_of_an_ideal_solar_cell_0.5_μm_thick_by_direct_absorption_percent": 5.3}, "ground_state": {"method": "r²SCAN+rVV10", "program": "dft", "energy_above_hull_meV_per_atom": 62, "magnetic_order": "none"}, "notes_on_the_results": {"notes": ["Every transition is moved up by 0.50 eV, which makes the least direct gap 2.88 eV, as in HSE06. The band gap in HSE06 is 2.77 eV, and without phonons nothing is absorbed between the two.", "The transition across r²SCAN+rVV10's least direct gap, at a point near k = (1.02, 0, −0.43), is allowed: its Kane energy 2|p|²/m is 1.25 eV, as a mean over polarisations.", "Some polarisation reaches 1 per μm at 2.88 eV, and at 3.66 eV all of them do, a spread of 0.78 eV. The first polarisation lies perpendicular to the bc plane and the last along b, 90° apart.", "Up to 10 eV, the mean ε₂, smoothed by 0.1 eV, has peaks of 6.8 at 4.6 eV, 5.8 at 5.6 eV and 6.0 at 6.4 eV.", "Sunlight (AM1.5G) offers 3.3 mA/cm² above the band gap of 2.77 eV, of which a film 500 nm thick on a mirror, with no reflection at its front, absorbs 2.3 by direct transitions. With only the radiative loss of a perfect absorber with that gap, a film's efficiency would be 5.3%."]}, "run_times": {"this_property": ["HSE06 single point with band energies (7 atoms, 72 k-points, bands at 6 k-points): 11 s on 16 vCPUs (AMD EPYC).", "r²SCAN+rVV10 single point with independent-particle optics (7 atoms, 120 k-points, 60-point k-mesh for the optics, 67 bands, k·p interpolation between the k-points): 44 s on 4 vCPUs (Intel Xeon).", "r²SCAN+rVV10 single point with independent-particle optics (7 atoms, 120 k-points, 1 k-point for the optics, 13 empty bands): 30 s on 4 vCPUs (Intel Xeon).", "Together these used 7.9 vCPU-minutes."]}}